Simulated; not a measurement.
{"formula": "Ta3Mn2", "space_group": "P4/mmm", "property": "optical response and colour of a metal", "method": {"name": "r²SCAN", "program": "dft", "known_error": "In our tests on 21 metals, its reflectance near 633 nm missed the measured one by 4 percentage points in the median, but by 19 to 28 in copper, TiN and AuAl₂, and in an earlier test by 38 in VN."}, "notes": ["The spectrum is that of independent particles, without local fields or spin–orbit coupling. The free electrons' damping isn't calculated, but taken as 0.1 eV. The transitions between bands are smeared by 0.1 eV, and their lifetimes, which would smooth peaks and dips, are left out.", "A reflectance is a flat surface's at normal incidence, and the colour is that of its mirror reflection in daylight. They and ε are means over polarisations. The film is free-standing and has that mean ε, and the sunlight is AM1.5G. The sphere is far smaller than the wavelength, and a value for a range is a mean over photon energy.", "The lowest plasmon is taken as the first energy at which ε₁ rises through zero with an ε₂ under 2, or under 5 if that zero is sharp. The strongest peak of energy loss can lie far higher. Over 8 eV ε₁ often grazes zero, so the plasmon can be many eV wide, and another zero could have counted. Its energy hasn't been tested against measurement."], "structure": {"cell": {"a": 3.068, "c": 15.88}, "sites": [["Ta", "1a", 0, 0, 0], ["Ta", "1d", 0.5, 0.5, 0.5], ["Ta", "2g", 0, 0, 0.1907], ["Ta", "2g", 0, 0, 0.3817], ["Mn", "2h", 0.5, 0.5, 0.0957], ["Mn", "2h", 0.5, 0.5, 0.2872]], "relaxed_in": "r²SCAN", "starting_structure": "a calculated one, made by putting other elements into a structure from the Materials Project or the Crystallography Open Database and relaxing it with the learned potential PET-OMat"}, "values": {"unscreened_plasma_energy_of_free_electrons_eV": 4.32, "least_unscreened_plasma_energy_over_polarisations_eV": 3.27, "polarisation_of_plasmon_and_onset": "across c", "lowest_plasmon_eV": 22.16, "interband_onset_eV": null, "reflectance_percent": {"450 nm": 58, "550 nm": 57, "633 nm": 57, "650 nm": 57}, "permittivity_at_633_nm": {"ε1": 11, "ε2": 31}, "interband_ε2": {"0.5 eV": 27, "0.75 eV": 25, "1 eV": 24, "1.25 eV": 29, "1.5 eV": 33, "2 eV": 31, "3 eV": 26, "5 eV": 15}, "colour_CIELAB": {"L*": 80, "a*": 0, "b*": -1, "C*": 1}, "sunlight_absorbed_by_an_opaque_piece_percent": 42, "daylight_through_a_10_nm_film_percent": 14, "width_of_hyperbolic_range_eV": 0.0, "absorption_of_a_small_sphere_in_water_um2_per_um3": {"400 to 700 nm": 8.2, "700 to 1350 nm": 3.4}, "mean_interband_ε2_from_800_to_2500_nm": 27}, "ground_state": {"method": "r²SCAN", "program": "dft", "energy_above_hull_meV_per_atom": 24, "magnetic_order": "none"}, "notes_on_the_results": {"notes": ["The free electrons' plasma energy is 4.32 eV (4.8 across c and 3.3 along c). The plasmon is given for light polarised across c, where the crystal conducts best. That polarisation's ε₁ first rises through zero at 0.82 eV, but with an ε₂ of 25 that is too damped to count as a plasmon. The lowest zero that is sharp, or has little loss, is the plasmon at 22.16 eV.", "Up to 8 eV, the mean ε₂ of the transitions between bands has a local peak of 33 at 1.6 eV. For light polarised across c, the ε₂ of the transitions between bands is already over 1 at 0.3 eV, the lowest energy that is looked at, so no onset is given. A clear window, in which it stays under 1 just above the plasmon, is looked for only where the plasmon lies under 5 eV.", "The absorption of a small sphere of it in water has no strong, clear peak between 0.5 and 5 eV, but rises to 35 μm² per μm³ by 5 eV. The sphere's plasmon needs ε₁ near −3.5 and a small ε₂.", "From 0.59 eV to 0.82 eV, ε₁ is negative for one polarisation and positive for another, and that is the widest of several such stretches. But to count as hyperbolic it has to be larger in size than ε₂ in both, and no such range is 0.05 eV wide. Within that stretch it comes nearest at 0.74 eV, where ε is −9.6 + 25i across c and 8.5 + 38i along c."]}, "run_times": {"this_property": ["r²SCAN single point with independent-particle optics (10 atoms, 392 k-points, 166 bands, k·p interpolation between the k-points): 2.4 min on 4 vCPUs (AMD EPYC)."]}}